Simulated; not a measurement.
{"formula": "BaSrPt2Sn4", "space_group": "Amm2", "property": "relaxed structure and formation energy", "method": {"name": "r²SCAN", "program": "our DFT code", "known_error": "On alloys and other crystals with few anions or none in our tests, it missed measured formation enthalpies by 0.05 eV per atom and volumes by 1.5% on average. Its competing phases and elements may have used any of our builds. Put on one zero, their energies agreed within 0.13 meV per atom in nine of ten, but about one magnetic run in fifty ended in another state."}, "notes": ["A learned potential took the relaxation's first steps, and DFT finished it. No distortion of lower symmetry was looked for, except any that an order of spins or orbitals brings, so the crystal may be unstable against one.", "The values with spin–orbit coupling rest on a further run, with no atom moved. All the others leave it out. In our tests on six compounds, our DFT code and VASP differed by 0.01 eV per atom on average in the coupling's effect on the formation energy.", "The hull is built from a list of measured and predicted phases of these elements, in the same method. Most of those were relaxed by a learned potential and then loosely by DFT, which in a few left the potential's cell as it was.", "In our tests the cohesive energies of 22 transition metals missed by 0.4 eV per atom on average, and a compound carries its elements' errors in proportion.", "The states at the Fermi level are averaged over about 0.1 eV.", "A label such as Pt1 counts that element's sites, in the structure's order.", "The formation energy is relative to bcc Ba, fcc Sr (ferromagnetic in r²SCAN, unlike the real metal; the moments lower that metal by about 8 meV per Sr atom), fcc Pt and grey Sn.", "Our list of phases has no other structure of this formula, so none was compared.", "r²SCAN puts grey tin, the reference for Sn, about 0.1 eV per atom too far below white tin, the metal (against the real difference in Mehl et al., arXiv:2010.07168). So a metal's formation energy can be about 0.1 eV too high for each Sn atom, as our fit to measured intermetallics also finds, with a wide scatter. That changes its energy above the hull only where elemental Sn is a competing phase."], "values": {"formation_energy_eV_per_atom": -0.792, "energy_above_hull_meV_per_atom": 20, "cohesive_energy_eV_per_atom": 4.32, "band_gap_eV": 0.0, "states_at_fermi_level_per_eV_per_atom": 0.36, "unenhanced_sommerfeld_coefficient_mJ_per_K2_per_mol_of_atoms": 0.85, "density_g_per_cm3": 8.54, "volume_Å3_per_atom": 26.51, "magnetic_order": "none", "formation_energy_with_spin_orbit_eV_per_atom": -0.778, "band_gap_with_spin_orbit_eV": 0.0, "states_at_fermi_level_with_spin_orbit_per_eV_per_atom": 0.36, "dimensions_of_bonding": 3, "is_polar": true, "nearest_neighbours_Å": {"Pt–Sn": 2.76, "Ba–Pt": 3.38, "Sr–Pt": 3.39}, "neighbours": {"Ba": "3 Pt (1 at 3.38 and 2 at 3.62 Å), 10 Sn (4 at 3.45, 4 at 3.82 and 2 at 3.87 Å) and 2 Sr at 4.11 Å", "Sr": "3 Pt (1 at 3.39 and 2 at 3.61 Å), 10 Sn (4 at 3.42, 2 at 3.82 and 4 at 3.84 Å) and 2 Ba at 4.11 Å", "Pt1": "6 Sn (4 at 2.79 and 2 at 2.80 Å) and 3 Ba (1 at 3.38 and 2 at 3.62 Å)", "Pt2": "6 Sn (4 at 2.76 and 2 at 2.79 Å) and 3 Sr (1 at 3.39 and 2 at 3.61 Å)", "Sn1": "3 Pt at 2.79 Å, 3 Sn (1 at 3.11 and 2 at 3.24 Å), 2 Sr at 3.42 Å and 3 Ba (2 at 3.82 and 1 at 3.87 Å)", "Sn2": "3 Pt (2 at 2.76 and 1 at 2.80 Å), 3 Sn (1 at 3.06 and 2 at 3.24 Å), 2 Ba at 3.45 Å and 3 Sr (1 at 3.82 and 2 at 3.84 Å)"}, "lowest_mixture_of_other_formulas": [{"formula": "SrPtSn2", "space_group": "Cmcm", "share_of_atoms": 0.5, "formation_energy_eV_per_atom": -0.806, "structure_is_by_analogy": true}, {"formula": "BaPtSn3", "space_group": "I4mm", "share_of_atoms": 0.312, "formation_energy_eV_per_atom": -0.734, "structure_is_from": "the Materials Project"}, {"formula": "BaPtSn", "space_group": "P2_13", "share_of_atoms": 0.188, "formation_energy_eV_per_atom": -0.963, "structure_is_by_analogy": true}], "energy_above_that_mixture_meV_per_atom": 20}, "structure": {"cell": {"a": 7.692, "b": 4.417, "c": 12.481}, "sites": [["Ba", "2a", 0, 0, 0], ["Sr", "2b", 0.5, 0, 0.1162], ["Pt", "2a", 0, 0, 0.2706], ["Pt", "2b", 0.5, 0, 0.8447], ["Sn", "4c", 0.2024, 0, 0.7164], ["Sn", "4c", 0.3013, 0, 0.3964]], "relaxed_in": "r²SCAN", "before_relaxation": {"source": "a calculated one from the Open Quantum Materials Database", "space_group": "Amm2", "cell": {"a": 7.818, "b": 4.424, "c": 12.38}, "sites": [["Ba", "2a", 0, 0, 0], ["Sr", "2b", 0.5, 0, 0.1159], ["Pt", "2a", 0, 0, 0.2731], ["Pt", "2b", 0.5, 0, 0.8419], ["Sn", "4c", 0.2023, 0, 0.7138], ["Sn", "4c", 0.3018, 0, 0.3993]]}}, "notes_on_the_results": {"notes": ["No lower state came from starting with parallel or opposed spins."]}, "run_times": {"relaxation_and_ground_state": ["The learned potential PET-MAD, first guess at the structure, which DFT may not use (8 atoms): 15 s on 4 vCPUs (AMD EPYC).", "Our DFT code, r²SCAN single point, 7 runs (8 atoms): from 14 s (192 k-points, light settings) to 30 s (432 k-points) on 4 vCPUs (AMD EPYC), summing to 2.5 min.", "Our DFT code, r²SCAN single point, 4 runs (16 atoms, 96 k-points, spin-polarised, light settings): 10 to 19 s each on 16 vCPUs (AMD EPYC), summing to 61 s.", "Our DFT code, r²SCAN relaxation, 2 runs (8 atoms): 15 s (192 k-points, 6 steps) and 20 s (432 k-points, 5 steps) on 16 vCPUs (AMD EPYC).", "Our DFT code, r²SCAN single point with band energies (8 atoms, 240 k-points, bands at 208 k-points): 17 s on 16 vCPUs (AMD EPYC).", "Our DFT code, r²SCAN single point with density of states (8 atoms, 96 k-points, 768-point k-mesh for the density of states): 34 s on 4 vCPUs (AMD EPYC).", "Our DFT code, r²SCAN+SOC single point with density of states (8 atoms, 96 k-points, 768-point k-mesh for the density of states): 39 s on 16 vCPUs (AMD EPYC).", "Together these used 54 vCPU-minutes."]}}